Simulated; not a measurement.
{"formula": "Zr2NbGa2", "space_group": "P4/mbm", "property": "magnetic ordering temperature, exchange couplings and magnons", "method": {"name": "r²SCAN linear response, with a classical Monte Carlo", "program": "The DFT code and UppASD 6.0.2"}, "notes": ["The spins are turned slightly, with all the electrons free to relax, and the energy is mapped on E = −Σ J e·e over pairs of unit vectors, so a positive J favours parallel spins.", "The Curie–Weiss temperature is much rougher than an ordering temperature, and can have the wrong sign where couplings compete.", "A coupling's neighbours are the number of such pairs that an atom of its first site has, on average.", "The remaining notes are on the crystal's structure and ground state.", "r²SCAN can give a metal moments that are too large, or that the real one lacks, and can choose the wrong order."], "caution": "Some of these results are doubtful; see the notes after them.", "values": {"neel_temperature_K": 161, "mean_field_temperature_K": 220, "curie_weiss_temperature_K": -80, "model_keeps_the_order": true, "magnon_bandwidth_meV": 122, "mean_spins_with_what_they_induce_μB": {"Nb": 1.09}, "chief_couplings": [{"pair": "Nb–Nb", "distance_Å": 3.7, "neighbours": 2, "spins": "opposed", "J_meV": -13.9}, {"pair": "Nb–Nb", "distance_Å": 5.06, "neighbours": 4, "spins": "parallel", "J_meV": 3.3}, {"pair": "Nb–Nb", "distance_Å": 6.27, "neighbours": 8, "spins": "opposed", "J_meV": -1.0}, {"pair": "Nb–Nb", "distance_Å": 7.15, "neighbours": 4, "spins": "parallel", "J_meV": 1.2}, {"pair": "Nb–Nb", "distance_Å": 7.4, "neighbours": 2, "spins": "parallel", "J_meV": -1.3}, {"pair": "Nb–Nb", "distance_Å": 8.05, "neighbours": 8, "spins": "opposed", "J_meV": -1.2}]}, "structure": {"cell": {"a": 7.15, "c": 3.702}, "sites": [["Zr", "4g", 0.1774, 0.6774, 0], ["Nb", "2b", 0, 0, 0.5], ["Ga", "4h", 0.3753, 0.8753, 0.5]], "relaxed_in": "r²SCAN", "starting_structure": "a calculated one from the Alexandria database"}, "ground_state": {"method": "r²SCAN", "program": "dft", "energy_above_hull_meV_per_atom": 50, "magnetic_order": "antiferromagnetic"}, "notes_on_the_results": {"notes": ["The state that began with all its spins parallel has lost its moments, and lies 14 meV per spin above this order in r²SCAN, which is far less than parallel spins do in the model. So its spins don't follow the model, and none of these values can be relied on.", "In this calculation it is a metal.", "All of one atom's couplings add up to: Nb +56.8 meV. In such a sum each counts as positive where it favours this order. The model fades them out between 12 and 24 Å, and each sum is of the faded ones, though the chief couplings are given whole. In the model, parallel spins lie 39 meV per spin above this order, with the structure held.", "In the model this order is stable against every small turn, so no spiral, canting or other order lies lower.", "Moments this small change their size as they turn, which the model leaves out, so the temperatures may be wrong by a factor of two or more.", "The magnons are from linear spin-wave theory without anisotropy, and long waves travel at 47 km/s in the fastest direction. The long waves' speed in the slowest direction couldn't be settled. But the long waves depend too much on distant couplings for that to be given as a value. The higher magnons would be broadened by the electrons' spin flips. The model holds these small moments at a fixed size, so its magnons may be far off.", "The response is on a k-mesh of 250 points, with a smearing of 0.1 eV.", "A metal's distant couplings converge slowly. In our test on 142 metals of up to 16 atoms, by the force theorem, a k-mesh 1.5 times as fine, with the couplings faded out by 36 Å, changed the mean-field temperature by a median 1%. It changed those stiffnesses and magnon speeds that we would give as values by a median 3%, and one in ten by over 14%, and it reversed the order's stability against small turns in 9 of the metals."]}, "run_times": {"this_property": ["r²SCAN single point (20 atoms, 36 k-points, spin-polarised, light settings): 30 s on 4 vCPUs (Intel Xeon).", "r²SCAN single point with exchange couplings (20 atoms, 250 k-points, spin-polarised): 14 min on 16 vCPUs (Intel Xeon).", "UppASD, classical Heisenberg Monte Carlo temperature scan with the model's ground state and spin waves (4 spins and 1,248 couplings per cell, supercells of some thousands of spins): 5.8 min on 2 vCPUs (AMD EPYC).", "Together these used 4.0 vCPU-hours."]}}